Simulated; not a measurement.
{"formula": "Sr2YbReO6", "space_group": "Fm-3m", "property": "band gap", "method": {"name": "HSE06, without phonons or spin–orbit coupling", "program": "dft", "known_error": "In our one test on a magnet of a 4d or 5d metal HSE06's gap was about 2 eV wider than the measured one, and in 44 magnetic insulators of 3d metals it missed by 0.7 eV on average."}, "notes": ["The least direct gap is taken within one spin.", "HSE06 with spin–orbit coupling isn't set up here for magnets.", "Spin–orbit coupling, which is left out, splits a partly filled f shell, and may change this gap markedly.", "An atomic sphere holds only a third to three quarters of a 4d or 5d ion's spin.", "The remaining notes are on the crystal's structure and ground state.", "A real form can lie above another if it is made at high pressure or temperature. DFT can also misrank two forms, as r²SCAN puts rutile above anatase, and hcp Co above bcc.", "r²SCAN binds trivalent Yb too weakly, by about 0.6 eV for each Yb atom beyond its usual error, and divalent YbCl₂ by 0.4, in our tests against measurement. It also puts Yb's filled 4f levels too high, which narrows the gap of a compound of divalent Yb or closes it.", "r²SCAN can give a metal moments that are too large, or that the real one lacks, and can choose the wrong order."], "caution": "Some of these results are doubtful; see the notes after them.", "structure": {"cell": {"a": 8.214}, "sites": [["Sr", "8c", 0.25, 0.25, 0.25], ["Yb", "4a", 0, 0, 0], ["Re", "4b", 0.5, 0.5, 0.5], ["O", "24e", 0.2645, 0, 0]], "relaxed_in": "r²SCAN", "starting_structure": "a calculated one from the Materials Project"}, "values": {"band_gap_eV": 0.16, "gap_type": "indirect", "valence_top_at": "X", "conduction_bottom_at": "Γ", "least_direct_gap_eV": 1.05, "least_direct_gap_at": "X", "band_gap_with_spin_orbit_eV": null, "sizes_of_the_largest_moments_within_atomic_spheres_μB": {"Yb": 0.97, "Re": 0.9}}, "ground_state": {"method": "r²SCAN", "program": "dft", "energy_above_hull_meV_per_atom": 42, "band_gap_eV": 0.0, "magnetic_order": "ferrimagnetic", "kind_of_order_is_decided_in_this_method": false}, "notes_on_the_results": {"notes": ["Both edges belong to the majority spin.", "HSE06 was started in more than one way, since it can stay in whichever state of an open shell it begins with.", "The run that is given began from a filling of the orbitals that a search in PBEsol+U had found, with a U on the d or f orbitals in its semilocal first stage alone.", "It ends 17 meV per atom below the state that HSE06 reaches from r²SCAN's moments alone, on the same structure.", "Its orbitals have less symmetry than the structure, which wasn't relaxed in that state.", "A distortion would probably widen the gap, and an edge may lie at only some of the k-points that the structure makes equivalent.", "HSE06 can hold up moments and open a false gap in a compound of a 4d or 5d metal that is really a metal, as many ruthenates and molybdates are.", "The remaining notes are on the crystal's structure and ground state.", "The crystal lies 42 meV per atom above another structure of this formula, one built by analogy with a form of Sr₂CaReO₆, in space group P2_1/c.", "The magnetic order is undecided, since the lowest states are too close to rank with confidence.", "A distortion to a lower symmetry strains the crystal by up to 0.2%, which is averaged out in the structure that is given.", "With an open 4f shell on Yb, the crystal may really have a gap: in our tests r²SCAN left none in NaYbS₂, to which HSE06 gave 2.2 eV.", "The ground state leaves out spin–orbit coupling, which is strong on Re, and can change or remove the moments, and with them the order and any gap."]}, "run_times": {"this_property": ["HSE06 single point with band energies, 5 runs (10 atoms, 5×5×5 k-mesh, spin-polarised): from 4.2 min (bands at 2 k-points) to 16 min (bands at 5 k-points) on 16 vCPUs, summing to 43 min.", "PBEsol+U single point, 5 runs (10 atoms, 16 k-points, spin-polarised): 8 to 57 s each on 4 vCPUs, summing to 93 s.", "PBEsol+U single point, 5 runs (10 atoms, 16 k-points, spin-polarised): 9 to 40 s each on 16 vCPUs (Intel Xeon), summing to 2.2 min.", "PBEsol+U search for the lowest filling of the orbitals, 2 runs (10 atoms, 16 k-points, spin-polarised, light settings): 46 s to 2.2 min each on 4 vCPUs.", "Together these used 12 vCPU-hours."]}}